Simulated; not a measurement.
{"formula": "LaNi2Au3", "space_group": "P6/mmm", "property": "orbital make-up of the electronic states", "method": {"name": "r²SCAN, with Löwdin's projections of the states", "program": "our DFT code", "known_error": "In our tests on 61 crystals, our DFT code and VASP agreed within 0.05 eV on a centre and 1 point on a share nine times in ten, but another choice of orbitals often changes a share by 10 to 60% of itself, and typically moves a centre by 0.1 eV, or by 0.3 for an early metal's d and 0.7 for a metal's p."}, "notes": ["Our DFT code projects the states on free atoms' orbitals, made orthogonal by Löwdin's method, and our own script averages over energy, so counts and shares are approximate.", "A shell's centre is the mean energy of the middle 80% of its filled states, over all its element's atoms, and its marks are the means around their 10% and 90% points. Its count includes its share of the bonds, so a formally empty shell has one too.", "Energies are from the Fermi level, and states are counted down to −12 eV, or −17 for La 5d. A shell may have gaps between its marks, so its centre is a mean and needn't be a level. Weight in a distant band can pull a mark far out, and the centre too.", "Densities of states are of both spins, and are converged to about 5%, except beside narrow peaks and in dips. Those at the Fermi level are averaged over about 0.1 eV, so beside a steep edge they take in its tail.", "The rest of the states lies in shells that aren't named, such as most elements' outer s, or in no orbital, as between the atoms. Most metals' empty p shells aren't projected on, so their neighbours' counts and shares take in part of that weight.", "The d shell of La is wide enough to take in part of the neighbours' states, so its weight in the filled states and at the Fermi level can be too high.", "The f shell of La is empty in the free atom, so its count is mixed in from other states, and its weight in the filled states and at the Fermi level depends much on the projection.", "These states are calculated without spin–orbit coupling, which would split Au 5d."], "values": {"filled_shells": {"La 5d": {"electrons_per_atom": 2.1, "centre_eV": -3.06, "lower_mark_eV": -6.3, "upper_mark_eV": -0.6}, "La 4f": {"electrons_per_atom": 0.2, "centre_eV": -2.0, "lower_mark_eV": -5.4, "upper_mark_eV": -0.4}, "Ni 3d": {"electrons_per_atom": 9.0, "centre_eV": -1.24, "lower_mark_eV": -2.9, "upper_mark_eV": -0.7}, "Au 5d": {"electrons_per_atom": 9.6, "centre_eV": -5.14, "lower_mark_eV": -6.7, "upper_mark_eV": -3.1}}, "states_at_the_fermi_level_per_eV_per_atom": 0.3, "mean_states_per_eV_per_atom_in_ranges_from_the_fermi_level": {"−1.5 to 0 eV": 1.75, "−0.3 to 0 eV": 0.33, "0 to 0.3 eV": 0.42, "0 to 1.5 eV": 0.63}, "shares_at_the_fermi_level_percent": {"Ni 3d": 31, "La 5d": 25, "Au 5d": 10, "La 4f": 3, "the rest": 31}, "states_at_the_fermi_level_per_eV_per_atom_of_its_element": {"La 5d": 0.44, "La 4f": 0.048, "Ni 3d": 0.27, "Au 5d": 0.062}}, "structure": {"cell": {"a": 5.455, "c": 4.215}, "sites": [["La", "1a", 0, 0, 0], ["Ni", "2c", "1/3", "2/3", 0], ["Au", "3g", 0.5, 0, 0.5]], "relaxed_in": "r²SCAN", "starting_structure": "a calculated one from the Alexandria database"}, "ground_state": {"method": "r²SCAN", "program": "our DFT code", "energy_above_hull_meV_per_atom": 130, "magnetic_order": "none"}, "notes_on_the_results": {"notes": ["Within 1.5 eV of the Fermi level the density of states, per eV and atom and averaged over about 0.1 eV, is highest (3.72) at −1.05 eV. It stays above half of that from −1.38 to −0.73 eV. Within 1.5 eV of the Fermi level it is lowest (0.27) at −0.05 eV."]}, "run_times": {"this_property": ["Our DFT code, r²SCAN single point with density of states (6 atoms, 576 k-points, 3,136-point k-mesh for the density of states): 60 s on 4 vCPUs (Intel Xeon)."]}}